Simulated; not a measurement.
{"material": "amorphous Si₇₁Ge₁₅Al₁₄ oxide", "nominal_atomic_percent": {"Al": 4.78, "Ge": 5.12, "O": 65.87, "Si": 24.23}, "how_its_cells_were_made": "The learned potential PET-MAD-S 1.6 cooled 6 melts of about 99 atoms (starting temperature 3900 to 4400 K) at 86 to 97 K/ps, with its pressure corrected to DFT's, to 45% of their starting temperature, and then to 300 K in a few ps. VASP, in r²SCAN+rVV10 without spin, then relaxed each glass's atoms and volume at 0 K. Springs kept the hot anions from pairing. So fast a quench leaves more disorder than a real glass has, and the composition may really crystallise or unmix.", "cell": "Number 3 of 6. One cell's values scatter about the glass's.", "atoms_in_the_cell": {"Al": 4, "Ge": 5, "O": 64, "Si": 24}, "structure": {"method": "A learned potential's quench, last relaxed in r²SCAN+rVV10 by our DFT code.", "cubic_cell_side_angstrom": 11.229, "positions_angstrom": {"Al": [[1.5, 11.12, 4.89], [2.73, 5.86, 8.55], [1.41, 0.63, 0.15], [3.81, 11.21, 8.81]], "Ge": [[7.62, 2.75, 10.4], [7.34, 4.53, 4.66], [4.36, 2.43, 6.74], [4.25, 5.14, 5.94], [1.15, 3.34, 9.51]], "O": [[0.77, 2.54, 8.02], [4.25, 9.87, 7.78], [1.11, 0.86, 1.84], [6.53, 5.68, 1.47], [10.63, 6.8, 8.57], [9.7, 9.63, 1.63], [2.24, 11.0, 9.8], [4.9, 0.32, 10.1], [6.36, 10.59, 0.85], [0.74, 9.64, 4.42], [7.53, 1.32, 2.03], [2.85, 8.23, 3.54], [0.15, 1.15, 4.23], [9.81, 10.51, 5.5], [7.83, 3.58, 3.29], [4.84, 1.96, 5.12], [3.6, 1.36, 7.8], [10.35, 8.07, 10.84], [10.13, 1.58, 6.6], [5.8, 3.11, 7.5], [8.01, 3.34, 8.79], [5.44, 10.77, 5.56], [10.49, 4.98, 1.3], [4.2, 4.85, 0.68], [5.82, 7.66, 8.94], [5.35, 0.31, 3.08], [3.1, 6.59, 10.07], [1.73, 6.73, 7.44], [1.71, 4.97, 0.62], [8.07, 3.88, 6.11], [0.31, 10.33, 11.02], [9.58, 8.45, 3.99], [4.64, 8.34, 5.61], [8.69, 1.41, 4.4], [3.04, 7.11, 1.31], [6.91, 5.51, 7.68], [3.08, 0.13, 4.35], [4.38, 5.85, 7.68], [0.94, 3.44, 2.74], [7.5, 1.05, 10.33], [5.64, 4.61, 5.06], [7.64, 10.18, 3.16], [1.21, 0.3, 6.55], [9.0, 3.3, 0.07], [0.88, 8.94, 8.61], [1.31, 2.2, 10.79], [9.98, 2.16, 2.3], [7.6, 6.1, 3.97], [3.48, 6.2, 4.85], [8.42, 7.99, 8.94], [6.94, 9.93, 9.65], [11.04, 0.16, 8.71], [11.02, 4.35, 9.92], [1.1, 6.18, 2.85], [2.52, 4.24, 9.09], [9.03, 5.86, 10.48], [7.79, 7.83, 2.11], [6.29, 3.31, 0.16], [5.38, 7.34, 3.25], [5.85, 5.38, 10.03], [10.91, 8.17, 6.33], [0.87, 8.54, 1.65], [6.74, 9.15, 7.1], [3.28, 3.78, 6.36]], "Si": [[6.78, 6.71, 2.7], [0.22, 1.16, 7.47], [9.57, 7.18, 9.71], [0.44, 7.64, 7.66], [3.02, 5.88, 0.27], [0.29, 1.94, 2.71], [4.63, 0.47, 4.52], [0.8, 10.31, 9.37], [7.01, 8.72, 8.64], [7.21, 3.91, 7.51], [10.9, 9.07, 0.73], [10.6, 9.14, 5.07], [1.93, 7.53, 2.39], [4.13, 7.58, 4.28], [0.76, 4.87, 1.92], [6.37, 11.13, 10.55], [8.51, 2.16, 2.98], [8.68, 9.01, 2.76], [6.7, 11.19, 2.3], [5.75, 6.11, 8.63], [5.23, 9.53, 6.56], [9.95, 0.84, 5.2], [9.91, 4.61, 11.05], [5.75, 4.82, 0.32]]}}, "density": {"method": "The volume that VASP's r²SCAN+rVV10 gave after the learned potential's quench.", "known_error": "It was 4% from the measured density (root mean square) in 45 oxide glasses and dense films.", "g_per_cm3": 2.54}, "thermal_conductivity": {"method": "Calculated by the harmonic theory of Allen and Feldman, in r²SCAN+rVV10 without spin, by our plane-wave PAW DFT code. That relaxed the cell's atoms again at its volume, to 0.003 eV/Å, and found its force constants by perturbation theory, at 500 eV and Γ. They were interpolated to 4×4×4 wavevectors, with the long-ranged forces of the Born charges. A mode's diffusivity sums its couplings to the others by the heat flux, and we gave that sum's delta function a Gaussian's standard deviation of 1.5 meV, which is four spacings of the lower half of the modes. The modes have Bose–Einstein statistics, and the structure is frozen at every temperature. Anharmonicity, the long free paths of sound waves, any electrons' heat and a film's interfaces are left out.", "known_error": "It usually reads low, and it failed its check on films. For about 55 bulk oxide glasses at room temperature, it gave a median 0.8 of the measured value, and 0.65 to 1.1 for eight in ten. About a quarter of those were measured as diffusivities, which we multiplied by our own heat capacities. For 19 oxide and nitride films the median was 0.8 too, but that range was 0.5 to 1.6, and it predicted the changes between one laboratory's films no better than assuming none. In–Zn and In–Ga–Zn oxides read 0.45 to 0.75, and no oxide of Hf or Zr could be checked. Other temperatures are nearly unchecked, and the cold values can be much lower still, as Si₃N₄'s was at 100 K.", "at_300_k_w_per_m_k": 0.83, "along_x_y_and_z_at_300_k_w_per_m_k": [0.722, 0.821, 0.948], "by_temperature_w_per_m_k": {"100 K": 0.435, "150 K": 0.591, "200 K": 0.697, "250 K": 0.773, "300 K": 0.83, "400 K": 0.909, "500 K": 0.959, "600 K": 0.993}}, "dielectric_response": {"method": "Perturbation theory in r²SCAN+rVV10 by our DFT code, on a shifted 2×2×2 mesh, with the ions' part from the harmonic modes at Γ. One soft mode can dominate that part in a cell.", "known_error": "These weren't themselves checked against measurements. In 356 oxide cells both constants were a median 2% above those of a method in VASP, whose static constant erred by about 25% against measured oxides. That one was 1.6 to 1.8 times too high for five of nine films with much La or Zr, and only 0.4 to 0.6 of the four highest measured constants, those of Nb₂O₅, SrTa₂O₆, LaLuO₃ and a bismuth borate.", "electronic_dielectric_constant": 2.28, "static_dielectric_constant": 4.42, "mean_born_charges_e": {"Al": 2.67, "Ge": 3.17, "O": -1.63, "Si": 3.23}}, "run_times": ["r²SCAN+rVV10 relaxation, perturbation theory with a field and Allen–Feldman sums in our DFT code (97 atoms): 350 s on 16 vCPUs (AMD EPYC)."]}